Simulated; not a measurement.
{"formula": "Ca2LaRhPt2Pb3", "space_group": "Amm2", "property": "optical response and colour of a metal", "method": {"name": "r²SCAN", "program": "dft", "known_error": "In our tests on 21 metals, its reflectance near 633 nm missed the measured one by 4 percentage points in the median, but by 19 to 28 in copper, TiN and AuAl₂, and in an earlier test by 38 in VN."}, "notes": ["The spectrum is that of independent particles, without local fields or spin–orbit coupling. The free electrons' damping isn't calculated, but taken as 0.1 eV. The transitions between bands are smeared by 0.1 eV, and their lifetimes, which would smooth peaks and dips, are left out.", "A reflectance is a flat surface's at normal incidence, and the colour is that of its mirror reflection in daylight. They and ε are means over polarisations. The film is free-standing and has that mean ε, and the sunlight is AM1.5G. The sphere is far smaller than the wavelength, and a value for a range is a mean over photon energy.", "r²SCAN misplaces the f levels of La, so the transitions from or to them are unreliable.", "The lowest plasmon is taken as the first energy at which ε₁ rises through zero with an ε₂ under 2, or under 5 if that zero is sharp. The strongest peak of energy loss can lie far higher. Over 8 eV ε₁ often grazes zero, so the plasmon can be many eV wide, and another zero could have counted. Its energy hasn't been tested against measurement."], "structure": {"cell": {"a": 3.944, "b": 13.571, "c": 7.912}, "sites": [["Ca", "4d", 0, 0.2023, 0], ["La", "2a", 0, 0, 0.3856], ["Rh", "2a", 0, 0, 0.7885], ["Pt", "4e", 0.5, 0.1624, 0.3012], ["Pb", "2b", 0.5, 0, 0.0432], ["Pb", "4e", 0.5, 0.1347, 0.672]], "relaxed_in": "r²SCAN", "starting_structure": "a calculated one from the Open Quantum Materials Database"}, "values": {"unscreened_plasma_energy_of_free_electrons_eV": 3.04, "least_unscreened_plasma_energy_over_polarisations_eV": 2.84, "polarisation_of_plasmon_and_onset": "along a", "lowest_plasmon_eV": 13.09, "interband_onset_eV": null, "reflectance_percent": {"450 nm": 48, "550 nm": 51, "633 nm": 53, "650 nm": 53}, "permittivity_at_633_nm": {"ε1": 1.2, "ε2": 20}, "interband_ε2": {"0.5 eV": 43, "0.75 eV": 29, "1 eV": 24, "1.25 eV": 29, "1.5 eV": 24, "2 eV": 19, "3 eV": 14, "5 eV": 8.1}, "colour_CIELAB": {"L*": 77, "a*": -1, "b*": 4, "C*": 4}, "sunlight_absorbed_by_an_opaque_piece_percent": 47, "daylight_through_a_10_nm_film_percent": 24, "width_of_hyperbolic_range_eV": 0.0, "absorption_of_a_small_sphere_in_water_um2_per_um3": {"400 to 700 nm": 15, "700 to 1350 nm": 5.1}, "mean_interband_ε2_from_800_to_2500_nm": 28}, "ground_state": {"method": "r²SCAN", "program": "dft", "energy_above_hull_meV_per_atom": 0, "magnetic_order": "none"}, "notes_on_the_results": {"notes": ["The free electrons' plasma energy is 3.04 eV (3.4 along a, 2.8 along b and 2.8 along c). The plasmon is given for light polarised along a, where the crystal conducts best. That polarisation's ε₁ first rises through zero at 1.05 eV, but with an ε₂ of 20 that is too damped to count as a plasmon. The lowest zero that is sharp, or has little loss, is the plasmon at 13.09 eV.", "For light polarised along a, the ε₂ of the transitions between bands is already over 1 at 0.3 eV, the lowest energy that is looked at, so no onset is given. A clear window, in which it stays under 1 just above the plasmon, is looked for only where the plasmon lies under 5 eV.", "At 633 nm, by axis, ε is 2.1 + 18i along a, −1.9 + 19i along b and 3.5 + 23i along c. Depending on the polarisation, it reflects 50% along a, 55% along b and 54% along c, a contrast of 5 points.", "The absorption of a small sphere of it in water has no strong, clear peak between 0.5 and 5 eV, but rises to 65 μm² per μm³ by 5 eV. The sphere's plasmon needs ε₁ near −3.5 and a small ε₂.", "From 2.22 eV to 3.71 eV, ε₁ is negative for one polarisation and positive for another, and that is the widest of several such stretches. But to count as hyperbolic it has to be larger in size than ε₂ in both, and no such range is 0.05 eV wide. Within that stretch it comes nearest at 2.64 eV, where ε is 2.3 + 15i along a, 2.1 + 15i along b and −2.7 + 14i along c."]}, "run_times": {"this_property": ["r²SCAN single point with independent-particle optics (9 atoms, 288 k-points, 72-point k-mesh for the optics, 162 bands, k·p interpolation between the k-points): 3.2 min on 4 vCPUs (Intel Xeon)."]}}